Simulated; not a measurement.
{"formula": "Fe2VS4", "space_group": "P-1", "property": "altermagnetism and spin splitting", "method": {"name": "r²SCAN", "program": "dft", "known_error": "Its classing of a given order agreed with a second analysis for all 137 antiferromagnets in our tests, so it is as sure as the calculated order and structure."}, "notes": ["These values belong to the calculated collinear order, which may well not be the real one, and another order would have others.", "In the calculated order, spins are opposed in all of the Fe–V pairs at 2.97 Å and in none of the Fe–Fe pairs at 3.04 Å. The real crystal's pattern can be another.", "The remaining notes are on the crystal's structure and ground state.", "Without a U, r²SCAN can turn an insulating sulfide or selenide with moments into a metal, as r²SCAN did GaV₄S₈ in our tests, though most such metals had no gap in HSE06 either.", "r²SCAN can give a metal moments that are too large, or that the real one lacks, and can choose the wrong order."], "structure": {"cell": {"a": 3.495, "b": 6.028, "c": 6.415, "alpha": 63.61, "beta": 74.92, "gamma": 88.85}, "sites": [["Fe", "2i", 0.3022, 0.3008, 0.4657], ["V", "1a", 0, 0, 0], ["S", "2i", 0.1024, 0.4453, 0.7661], ["S", "2i", 0.3722, 0.0286, 0.2647]], "relaxed_in": "r²SCAN", "starting_structure": "a guess, made by putting other elements into a known structure and scaling its cell"}, "values": {"is_altermagnet": false, "largest_spin_moment_within_a_sphere_μB": 3.42}, "ground_state": {"method": "r²SCAN", "program": "dft", "energy_above_hull_meV_per_atom": 71, "magnetic_order": "antiferromagnetic"}, "notes_on_the_results": {"notes": ["It isn't an altermagnet, since a translation takes one spin's atoms to the other's, which makes the two spins' bands the same at every k-point. None of the orders that were searched is one.", "The remaining notes are on the crystal's structure and ground state.", "The crystal's relaxation began in space group C2/m with 7 atoms in the primitive cell, and didn't keep that symmetry.", "Another structure of this formula, one from the Materials Project in space group Cm, lies 24 meV per atom below the crystal."]}}